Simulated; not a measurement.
{"formula": "SrPd4Ge12", "space_group": "Im-3", "property": "orbital make-up of the electronic states", "method": {"name": "r²SCAN, with Löwdin's projections of the states", "program": "our DFT code", "known_error": "In our tests on 61 crystals, our DFT code and VASP agreed within 0.05 eV on a centre and 1 point on a share nine times in ten, but another choice of orbitals often changes a share by 10 to 60% of itself, and typically moves a centre by 0.1 eV, or by 0.3 for an early metal's d and 0.7 for a metal's p."}, "notes": ["Our DFT code projects the states on free atoms' orbitals, made orthogonal by Löwdin's method, and our own script averages over energy, so counts and shares are approximate.", "A shell's centre is the mean energy of the middle 80% of its filled states, over all its element's atoms, and its marks are the means around their 10% and 90% points. Its count includes its share of the bonds, so a formally empty shell has one too.", "Energies are from the Fermi level, and states are counted down to −12 eV, or −17 for Ge 4s and Ge 4p. A shell may have gaps between its marks, so its centre is a mean and needn't be a level. Weight in a distant band can pull a mark far out, and the centre too.", "Densities of states are of both spins, and are converged to about 5%, except beside narrow peaks and in dips. Those at the Fermi level are averaged over about 0.1 eV, so beside a steep edge they take in its tail.", "The rest of the states lies in shells that aren't named, such as most elements' outer s, or in no orbital, as between the atoms. Most metals' empty p shells aren't projected on, so their neighbours' counts and shares take in part of that weight.", "The empty d shell of Sr is projected on for the shares, and not for the counts.", "The d shell of Sr is wide enough to take in part of the neighbours' states, so its weight at the Fermi level can be too high."], "structure": {"cell": {"a": 8.683}, "sites": [["Sr", "2a", 0, 0, 0], ["Pd", "8c", 0.25, 0.25, 0.25], ["Ge", "24g", 0, 0.1512, 0.3559]], "relaxed_in": "r²SCAN", "starting_structure": "a calculated one from the Alexandria database"}, "values": {"filled_shells": {"Pd 4d": {"electrons_per_atom": 9.2, "centre_eV": -3.78, "lower_mark_eV": -5.6, "upper_mark_eV": -2.3}, "Ge 4s": {"electrons_per_atom": 1.5, "centre_eV": -8.1, "lower_mark_eV": -11.1, "upper_mark_eV": -2.7}, "Ge 4p": {"electrons_per_atom": 2.6, "centre_eV": -3.02, "lower_mark_eV": -8.0, "upper_mark_eV": -0.5}}, "states_at_the_fermi_level_per_eV_per_atom": 0.46, "mean_states_per_eV_per_atom_in_ranges_from_the_fermi_level": {"−1.5 to 0 eV": 0.51, "−0.3 to 0 eV": 0.43, "0 to 0.3 eV": 0.49, "0 to 1.5 eV": 0.26}, "shares_at_the_fermi_level_percent": {"Ge 4p": 81, "Ge 4s": 6, "Pd 4d": 5, "Sr 4d": 3, "the rest": 5}, "states_at_the_fermi_level_per_eV_per_atom_of_its_element": {"Sr 4d": 0.25, "Pd 4d": 0.11, "Ge 4s": 0.038, "Ge 4p": 0.53}}, "ground_state": {"method": "r²SCAN", "program": "our DFT code", "energy_above_hull_meV_per_atom": 108, "magnetic_order": "none"}, "notes_on_the_results": {"notes": ["Within 1.5 eV of the Fermi level the density of states, per eV and atom and averaged over about 0.1 eV, is highest (0.63) at −1.20 eV. Within 1.5 eV of the Fermi level it is lowest (0.075) at +0.70 eV."]}, "run_times": {"this_property": ["Our DFT code, r²SCAN single point with density of states, 2 runs (17 atoms, 6×6×6 k-mesh, 11×11×11 k-mesh for the density of states): 14 to 40 s each on 16 vCPUs.", "Of these, the runs added for the analysis of the shells (methods run: r²SCAN) used 3.7 vCPU-minutes.", "Of these, the runs added for the analysis of the Fermi level (methods run: r²SCAN) used 11 vCPU-minutes.", "A calculation may also rest on runs that weren't added for it."]}}